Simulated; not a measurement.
{"formula": "Rb2AgAs3Se6", "space_group": "P2_1/c", "property": "point defect", "of": {"defect": "Pr on Ag's site"}, "method": {"name": "HSE06 supercell at one k-point, with the atoms held where r²SCAN+rVV10 left them after a search in PBEsol, and corrected for its size, with the 4f electrons of Pr held in the core, as many as Pr³⁺ has", "program": "VASP 6.6.1, with our DFT code for the band gap and the permittivities, and pydefect 0.10.1 for the correction", "known_error": "This sort of defect wasn't checked systematically, but donors' levels deeper than 0.1 eV were 0.3 eV from measured ones on average, and anion vacancies' 0.5 eV; any level at which the 4f shell of Pr gains or loses an electron is missing, and so is any charge that needs one."}, "notes": ["Charges from +2 to 0 were calculated, in a supercell of 96 atoms whose images lie 14.9 Å apart. There, at one mean-value k-point, away from Γ, VASP relaxed eleven defect structures with PBEsol, and then, with r²SCAN+rVV10, the best at each charge that the defect held. A relaxation stops, often at its first step in the second functional, once it is predicted to gain under 4 meV more in the first or 8 meV in the second, and that gain is counted. One that runs out of steps may have up to 50 meV left. The size correction (after Kumagai and Oba) uses a static permittivity of 8.1 to 10.9 by axis.", "Only the nearest neighbours are listed, so longer bonds may be left out.", "The remaining notes are on the crystal's structure and ground state.", "r²SCAN+rVV10 puts Cu's and Ag's filled d levels too high, so such a compound's gap is typically 0.6 to 1.1 eV too narrow, and can close."], "caution": "Some of these results are doubtful; see the notes after them.", "values": {"host_band_gap_eV": 2.14, "stable_charges": [2, 0], "further_charges_may_be_stable": true, "transition_levels": [{"charges": "+2/0", "above_valence_band_eV": 0.65, "below_conduction_band_eV": 1.49}]}, "structure": {"cell": {"a": 12.712, "b": 7.702, "c": 18.233, "beta": 128.44}, "sites": [["Rb", "4e", 0.0799, 0.1105, 0.2328], ["Rb", "4e", 0.2763, 0.6299, 0.6104], ["Ag", "4e", 0.0285, 0.0057, 0.425], ["As", "4e", 0.2811, 0.0905, 0.6541], ["As", "4e", 0.3399, 0.5442, 0.3684], ["As", "4e", 0.3898, 0.1613, 0.5065], ["Se", "4e", 0.0858, 0.2358, 0.0505], ["Se", "4e", 0.1578, 0.6783, 0.231], ["Se", "4e", 0.2241, 0.1051, 0.9182], ["Se", "4e", 0.2531, 0.5832, 0.9567], ["Se", "4e", 0.3855, 0.2113, 0.8086], ["Se", "4e", 0.4567, 0.2354, 0.6606]], "relaxed_in": "r²SCAN+rVV10", "starting_structure": "a measured one from the Crystallography Open Database"}, "ground_state": {"method": "r²SCAN+rVV10", "program": "our DFT code", "energy_above_hull_meV_per_atom": 0, "magnetic_order": "none"}, "notes_on_the_results": {"notes": ["VASP then ran HSE06 on four of the defect's structures and on the perfect cell, with the atoms held. Those are the states that were stable in r²SCAN or might become so, and the hybrid hasn't tested any other charge. The valence-band top is the perfect cell's highest level, moved by r²SCAN's step from its k-point to the true top, and the gap of 2.1 eV is HSE06's by our DFT code.", "As the Fermi level rises through the gap, the defect's charge goes from +2 to 0. (+2/0) lies 0.65 eV above the valence-band top and 1.49 eV below the conduction-band bottom. It takes more than one electron at once (negative U), and there the charge +1 lies 0.11 eV higher. No negative state was found to be stable in the gap.", "Counting from the valence-band top, the study from r²SCAN+rVV10's energies, in the same gap, has (+2/0) at 0.63 eV.", "At a charge of +2, it has 5 Se at 2.84 to 3.21 Å and 1 Ag at 3.46 Å, where Ag had 4 Se at 2.63 to 2.77 Å and 1 Ag at 3.24 Å, and lies 0.5 Å off the site. At a charge of 0, it has 5 Se at 2.88 to 3.07 Å, 1 As at 3.11 Å and 1 Ag at 3.49 Å, where Ag had 4 Se at 2.63 to 2.77 Å and 1 Ag at 3.24 Å, and lies 0.5 Å off the site, and 3 Se atoms have moved 0.5 to 0.7 Å off their sites.", "The 4f electrons of Pr are held in the core, so any band edge, level or trapping that they would bring is left out. No run was made at a negative charge, since the search stops where PBEsol shows no level of the defect's own for more electrons, so such a state isn't ruled out."]}, "run_times": {"this_property": ["Our DFT code, r²SCAN single point, 2 runs (48 atoms): 16 s (12 k-points) and 36 s (32 k-points) on 16 vCPUs (Intel Xeon).", "Our DFT code, r²SCAN single point with band energies, 4 runs (48 atoms): from 36 s (18 k-points, bands at 4 k-points) to 1.9 min (12 k-points, bands at 43 k-points) on 16 vCPUs, summing to 4.4 min.", "Our DFT code, HSE06 single point with band energies (48 atoms, 4 k-points, bands at 3 k-points): 3.0 h on 32 vCPUs (Intel Xeon).", "Our DFT code, r²SCAN DFPT Γ-point phonons, permittivity and Born charges with their ground state (48 atoms, 12 k-points, further k-points of its own for the field's response): 9.8 min on 16 vCPUs (Intel Xeon).", "pydefect, finite-size charge corrections, 19 runs: 2 to 3 s each on 4 vCPUs, summing to 46 s.", "Its runs, timed or not, include those on the perfect crystal, and the semilocal search for the defect's structures."]}}